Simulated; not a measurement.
{"formula": "C10H11CrNO2", "space_group": "P2_1/m", "property": "refractive index and optical absorption", "method": {"name": "r²SCAN+rVV10 by independent particles, moved to HSE06's gap, without excitons, local fields, phonons or spin–orbit coupling", "program": "dft", "known_error": "In our tests on three crystals of molecules or rare-gas atoms the refractive index was 6 to 9% too high, partly because their relaxed cells are denser than the measured ones."}, "notes": ["The onsets rest on HSE06's gap, which is too narrow in such crystals, and leave out excitons, which lower a real edge and so take back much of that error, or reverse it. In our two tests, that gap lay 0.3 and 0.4 eV above the measured edge of absorption.", "The remaining notes are on the crystal's structure and ground state.", "In a crystal of molecules, the gap in r²SCAN+rVV10 was typically 35 to 45% narrower than by G₀W₀ in our tests."], "values": {"refractive_index_at_long_wavelengths": 1.84, "electronic_permittivity": 3.4, "refractive_index_at_589_nm": 1.9, "refractive_index_at_589_nm_by_polarisation": {"along b": 1.84, "at 21° from a": 1.86, "at 27° from c": 1.99}, "birefringence_at_long_wavelengths": 0.122, "birefringence_at_589_nm": 0.149, "abbe_number": 21, "onset_of_direct_absorption_at_1_per_μm_eV": 4.23, "onset_above_band_gap_eV": 0.09, "onset_of_direct_absorption_at_10_per_μm_eV": 4.82, "direct_absorption_at_589_nm_per_μm": 0, "efficiency_of_an_ideal_solar_cell_0.5_μm_thick_by_direct_absorption_percent": 0.0}, "structure": {"cell": {"a": 5.677, "b": 10.385, "c": 8.344, "beta": 96.22}, "sites": [["N", "2e", 0.1816, 0.25, 0.4103], ["H", "2e", 0.5696, 0.25, 0.7843], ["H", "4f", 0.1583, 0.5402, 0.1462], ["H", "4f", 0.189, 0.0488, 0.423], ["H", "4f", 0.1729, 0.1294, 0.611], ["H", "4f", 0.2784, 0.1211, 0.9656], ["H", "4f", 0.4432, 0.1266, 0.5215], ["Cr", "2e", 0.874, 0.25, 0.0913], ["C", "2e", 0.0556, 0.25, 0.2719], ["C", "2e", 0.7551, 0.25, 0.8296], ["C", "4f", 0.129, 0.1817, 0.9264], ["C", "4f", 0.1018, 0.6393, 0.1324], ["C", "4f", 0.2506, 0.1309, 0.4969], ["C", "4f", 0.3164, 0.6316, 0.8302], ["O", "4f", 0.4375, 0.5561, 0.7761]], "relaxed_in": "r²SCAN+rVV10", "starting_structure": "a measured one from the Crystallography Open Database"}, "ground_state": {"method": "r²SCAN+rVV10", "program": "dft", "energy_above_hull_meV_per_atom": 326, "magnetic_order": "none"}, "notes_on_the_results": {"notes": ["Every transition is moved up by 1.08 eV, which makes the least direct gap 4.14 eV, as in HSE06. That is also its band gap.", "The transition across r²SCAN+rVV10's least direct gap, at Γ, is weak: its Kane energy 2|p|²/m is 0.05 eV, as a mean over polarisations. That is summed over the 2 transitions within about 0.03 eV of the lowest. The first transition at that point whose mean Kane energy is 1 eV or more lies 0.86 eV higher.", "Some polarisation reaches 1 per μm at 4.17 eV, and at 4.82 eV all of them do, a spread of 0.65 eV. The first polarisation lies along b and the last along b, 0° apart. In between, the strongest absorption falls back to 0.12 per μm, at 4.69 eV.", "Up to 11 eV, the mean ε₂, smoothed by 0.1 eV, has 6 peaks, of which the lowest in energy and the most prominent are 5.7 at 5.1 eV, 6.0 at 5.9 eV, 5.4 at 6.5 eV and 3.0 at 8.1 eV.", "The remaining notes are on the crystal's structure and ground state.", "Its volume ends 8% smaller than in the measured structure from which it began. The calculation leaves out thermal and zero-point expansion."]}, "run_times": {"this_property": ["HSE06 single point with band energies (50 atoms, 12 k-points, bands at 7 k-points): 21 s on 16 vCPUs (Intel Xeon).", "r²SCAN+rVV10 single point with independent-particle optics (50 atoms, 45 k-points, 212 bands, k·p interpolation between the k-points): 76 s on 16 vCPUs (Intel Xeon).", "r²SCAN+rVV10 single point with independent-particle optics (50 atoms, 45 k-points, 1 k-point for the optics, 80 empty bands): 24 s on 16 vCPUs (AMD EPYC).", "Together these used 32 vCPU-minutes."]}}